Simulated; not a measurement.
{"formula": "C6H6BrClKNO3S", "space_group": "P2_1/c", "property": "orbital make-up of the electronic states", "method": {"name": "r²SCAN+rVV10, with Löwdin's projections of the states", "program": "our DFT code", "known_error": "In our tests on 61 crystals, our DFT code and VASP agreed within 0.05 eV on a centre and 1 point on a share nine times in ten, but another choice of orbitals often changes a share by 10 to 60% of itself, and typically moves a centre by 0.1 eV, or by 0.3 for an early metal's d and 0.7 for a metal's p."}, "notes": ["Our DFT code projects the states on free atoms' orbitals, made orthogonal by Löwdin's method, and our own script averages over energy, so counts and shares are approximate.", "A shell's centre is the mean energy of the middle 80% of its filled states, over all its element's atoms, and its marks are the means around their 10% and 90% points. Its count includes its share of the bonds, so a formally empty shell has one too.", "Energies are from the valence-band top, and states are counted down to −12 eV, or −17 for K 3p. A shell may have gaps between its marks, so its centre is a mean and needn't be a level. Weight in a distant band can pull a mark far out, and the centre too.", "The shares of the highest filled and the lowest empty state are means over any states that are degenerate with them. Those within 0.3 eV can differ, since a flatter band nearby can outweigh that state.", "The rest of the states lies in shells that aren't named, such as most elements' outer s, or in no orbital, as between the atoms. Most metals' empty p shells aren't projected on, so their neighbours' counts and shares take in part of that weight.", "These states are calculated without spin–orbit coupling, which would split Br 4p.", "The remaining notes are on the crystal's structure and ground state.", "The gap in r²SCAN+rVV10 is typically 20 to 30% too narrow, by our tests."], "caution": "Some of these results are doubtful; see the notes after them.", "structure": {"cell": {"a": 15.489, "b": 9.92, "c": 6.65, "beta": 99.96}, "sites": [["K", "4e", 0.0591, 0.1147, 0.3779], ["C", "4e", 0.266, 0.0569, 0.8823], ["C", "4e", 0.3067, 0.1819, 0.8936], ["C", "4e", 0.3065, 0.5566, 0.3174], ["C", "4e", 0.3896, 0.1944, 0.8419], ["C", "4e", 0.3889, 0.5448, 0.264], ["C", "4e", 0.4298, 0.0807, 0.779], ["O", "4e", 0.0511, 0.7021, 0.8617], ["O", "4e", 0.099, 0.0047, 0.7673], ["O", "4e", 0.1441, 0.1667, 0.047], ["N", "4e", 0.1617, 0.5897, 0.5932], ["H", "4e", 0.0782, 0.6645, 0.7521], ["H", "4e", 0.0971, 0.7416, 0.4381], ["H", "4e", 0.2743, 0.2694, 0.9427], ["H", "4e", 0.2747, 0.6542, 0.3124], ["H", "4e", 0.4221, 0.2086, 0.3504], ["H", "4e", 0.4219, 0.6324, 0.2168], ["S", "4e", 0.1609, 0.0392, 0.951], ["Br", "4e", 0.2452, 0.5649, 0.8394], ["Cl", "4e", 0.4651, 0.5938, 0.7767]], "relaxed_in": "r²SCAN+rVV10", "starting_structure": "a measured one from the Crystallography Open Database"}, "values": {"filled_shells": {"K 3p": {"electrons_per_atom": 6.0, "centre_eV": -11.6, "lower_mark_eV": -11.8, "upper_mark_eV": -11.4}, "C 2p": {"electrons_per_atom": 2.8, "centre_eV": -4.83, "lower_mark_eV": -9.7, "upper_mark_eV": -1.0}, "O 2p": {"electrons_per_atom": 4.9, "centre_eV": -3.56, "lower_mark_eV": -7.3, "upper_mark_eV": -1.6}, "N 2p": {"electrons_per_atom": 3.8, "centre_eV": -2.62, "lower_mark_eV": -6.8, "upper_mark_eV": 0.0}, "H 1s": {"electrons_per_atom": 0.6, "centre_eV": -6.11, "lower_mark_eV": -9.7, "upper_mark_eV": -3.4}, "S 3p": {"electrons_per_atom": 1.5, "centre_eV": -6.91, "lower_mark_eV": -10.6, "upper_mark_eV": -4.1}, "Br 4p": {"electrons_per_atom": 4.9, "centre_eV": -2.22, "lower_mark_eV": -5.6, "upper_mark_eV": -0.4}, "Cl 3p": {"electrons_per_atom": 5.1, "centre_eV": -3.22, "lower_mark_eV": -6.6, "upper_mark_eV": -1.3}}, "shares_within_0.3_eV_of_the_valence_band_top_percent": {"N 2p": 50, "Br 4p": 28, "O 2p": 10, "C 2p": 6, "S 3p": 1, "Cl 3p": 1, "the rest": 3}, "shares_within_0.3_eV_of_the_conduction_band_bottom_percent": {"C 2p": 29, "Br 4p": 28, "N 2p": 21, "O 2p": 5, "S 3p": 2, "Cl 3p": 1, "the rest": 14}, "shares_of_the_highest_filled_state_percent": {"N 2p": 47, "Br 4p": 25, "C 2p": 11, "O 2p": 11, "Cl 3p": 2, "S 3p": 1, "the rest": 3}, "shares_of_the_lowest_empty_state_percent": {"C 2p": 42, "Br 4p": 21, "N 2p": 14, "O 2p": 4, "S 3p": 3, "Cl 3p": 2, "the rest": 13}}, "ground_state": {"method": "r²SCAN+rVV10", "program": "our DFT code", "energy_above_hull_meV_per_atom": 347, "magnetic_order": "none"}, "notes_on_the_results": {"notes": ["What a shell has below the lowest energy that is counted, as in the 2s bands of N, O and F, is left out, so its count can be short. That limit may run through a band here, so the marks and centres of S 3p may depend on it.", "The highest energy at which K 3p holds most of the states is −11.42 eV, and the next band begins 0.55 eV above that."]}, "run_times": {"this_property": ["Our DFT code, r²SCAN+rVV10 single point with density of states (80 atoms, 36 k-points, 216-point k-mesh for the density of states): 4.5 min on 16 vCPUs (AMD EPYC)."]}}